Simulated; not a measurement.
{"material": "amorphous Si₀.₆Ga₀.₄O₁.₈ on 4H-SiC", "family": "amorphous insulators on GaN and silicon carbide", "design": {"channel": "4H-SiC", "host": "Si", "guest": "Ga", "share": 0.4, "nitrogen": 0}, "what": "one cell of amorphous Si₀.₆Ga₀.₄O₁.₈", "formula": "Ga16O72Si24", "method": "Quenched from the melt with the learned potential PET-MAD, which also gave the vibrations, and relaxed with its cell in r²SCAN (our DFT code). The gap with vibrations is from one snapshot, so its difference from the gap at rest is noisy. A gap is at Γ. It passes over one filled level for every 20 anions, and up to as many empty ones that are spread over fewer than ten atoms. The optical permittivity is from r²SCAN in VASP.", "check_against_measurements": {"summary": "Barriers for holes were compared with 18 photoemission values from three groups, mostly of simple oxides on GaN. A change of insulator within one group's values was 0.63 eV off, against 1.03 eV for predicting no change, but among the metal oxides alone it was hardly better than predicting no change. Barriers for electrons failed the same check (1.6 eV off, no better than no change), and oxynitrides, the interface's own dipole and the other properties are unchecked.", "properties": {"barrier for holes": {"bar": "missed, with an error in a change of 0.63 eV, where 0.5 was allowed and predicting no change gives 1.03", "least_change_taken_as_resolved": "0.65 eV"}}, "failed": {"barrier for electrons": "an error in a change of 1.63 eV, against a bar of 0.50 and 1.60 for predicting no change"}}, "known_limit": "Against 12 measured cases on GaN and SiC, ten of this method's conduction edges were within about 0.8 eV, as often high as low. MgO's was about 3 eV too low, and that of an oxide of Al and Ti 1.5 eV too high. So a change in the barrier for electrons between insulators was no better than predicting none.", "caveats": ["By our own rule, a cell is partly crystallised if its cations' strongest Bragg peak is over half a perfect crystal's. Glassy ones have 0.15 to 0.4 of it, and some lie between.", "The hybrid's gaps of these glasses can miss those of real films by about 2 eV either way. Silica's is 9.9 eV against a measured 8.9 (Afanas'ev and Stesmans, 2000), and MgO's barriers on GaN are 2.3 eV for holes and 0.1 for electrons, against a measured 1.2 and 2.8 (Supardan and colleagues, 2019)."], "quench_ps": 13.8, "partly_crystallised": false, "density_g_cm3": 2.872, "optical_permittivity_zz": 2.343, "gap_ev": {"r2scan": 3.704, "hse06": 4.87, "dielectric_dependent_pbe0": 7.482, "dielectric_dependent_pbe0_with_vibrations": 7.251}, "cations": {"Ga": {"anions_around": 4.25, "median_bond_angstrom": 1.85}, "Si": {"anions_around": 3.958, "median_bond_angstrom": 1.623}}, "largest_force_left_ev_angstrom": 0.205, "structure_from_learned_potential": {"lattice_angstrom": [[11.942, 0.0, 0.0], [0.0, 11.942, 0.0], [0.0, 0.0, 11.942]], "sites_fractional": [["O", 0.6775, 0.7721, 0.5771], ["Ga", 0.2268, 0.783, 0.5124], ["Ga", 0.8965, 0.7805, 0.067], ["Ga", 0.0659, 0.4227, 0.3648], ["Si", 0.6915, 0.3239, 0.6358], ["O", 0.2024, 0.4718, 0.4521], ["O", 0.7877, 0.4018, 0.3089], ["O", 0.6519, 0.9431, 0.9854], ["Si", 0.5751, 0.6934, 0.5265], ["O", 0.436, 0.8179, 0.9865], ["O", 0.3971, 0.845, 0.7712], ["Si", 0.4905, 0.4853, 0.636], ["Ga", 0.1455, 0.7678, 0.0364], ["O", 0.0028, 0.3204, 0.7123], ["O", 0.4963, 0.1519, 0.0223], ["O", 0.3837, 0.2979, 0.1529], ["O", 0.2388, 0.8801, 0.0757], ["O", 0.7606, 0.6067, 0.2051], ["O", 0.132, 0.3542, 0.2496], ["Ga", 0.6989, 0.8477, 0.8756], ["Si", 0.156, 0.0051, 0.7008], ["Si", 0.9754, 0.6671, 0.4387], ["Ga", 0.7189, 0.6925, 0.325], ["Ga", 0.8517, 0.0966, 0.4994], ["O", 0.812, 0.0976, 0.0498], ["O", 0.4111, 0.4476, 0.7417], ["Si", 0.7821, 0.6108, 0.8916], ["O", 0.2655, 0.7227, 0.381], ["O", 0.5341, 0.3693, 0.9913], ["Ga", 0.265, 0.6729, 0.7693], ["O", 0.104, 0.9118, 0.6143], ["Si", 0.1986, 0.5313, 0.9394], ["O", 0.0195, 0.8535, 0.991], ["O", 0.2116, 0.5062, 0.8009], ["O", 0.7929, 0.741, 0.9483], ["O", 0.0876, 0.4832, 0.9985], ["Si", 0.749, 0.8785, 0.607], ["O", 0.9823, 0.7822, 0.7891], ["Si", 0.9961, 0.8941, 0.8615], ["O", 0.316, 0.5028, 0.2529], ["Si", 0.4689, 0.2745, 0.0575], ["O", 0.5206, 0.6155, 0.6255], ["Si", 0.8331, 0.095, 0.9188], ["Si", 0.6091, 0.4805, 0.0325], ["O", 0.9114, 0.1913, 0.8641], ["O", 0.6308, 0.2028, 0.6339], ["O", 0.0515, 0.7871, 0.4596], ["O", 0.5897, 0.7528, 0.8382], ["Si", 0.4365, 0.9085, 0.4903], ["Si", 0.831, 0.3303, 0.4157], ["O", 0.9222, 0.4692, 0.1504], ["O", 0.1802, 0.669, 0.9183], ["O", 0.8249, 0.1966, 0.3941], ["O", 0.6695, 0.5439, 0.9275], ["O", 0.439, 0.8761, 0.1941], ["Si", 0.5496, 0.914, 0.2687], ["O", 0.2888, 0.0181, 0.7161], ["O", 0.3181, 0.2945, 0.4023], ["O", 0.7506, 0.3583, 0.5202], ["O", 0.2114, 0.698, 0.6371], ["O", 0.6021, 0.4191, 0.6604], ["O", 0.6318, 0.8112, 0.2916], ["O", 0.6195, 0.0137, 0.208], ["O", 0.9572, 0.3674, 0.4471], ["O", 0.3024, 0.9132, 0.501], ["O", 0.8606, 0.7079, 0.3873], ["O", 0.1102, 0.1219, 0.6558], ["Ga", 0.376, 0.5589, 0.12], ["Si", 0.4595, 0.7642, 0.8643], ["Si", 0.4161, 0.9715, 0.724], ["O", 0.7841, 0.3292, 0.7372], ["O", 0.4172, 0.4493, 0.5265], ["O", 0.7997, 0.6266, 0.7594], ["O", 0.966, 0.6179, 0.5659], ["O", 0.8828, 0.9712, 0.8768], ["O", 0.8884, 0.5502, 0.9494], ["Ga", 0.5768, 0.0653, 0.9285], ["Si", 0.792, 0.4766, 0.1976], ["Si", 0.9983, 0.8924, 0.5306], ["Si", 0.8932, 0.2492, 0.7405], ["O", 0.3923, 0.6492, 0.8445], ["O", 0.7054, 0.4213, 0.1077], ["O", 0.4945, 0.9653, 0.3833], ["O", 0.2471, 0.354, 0.6239], ["O", 0.7333, 0.999, 0.5457], ["O", 0.7103, 0.114, 0.8527], ["O", 0.0545, 0.5858, 0.3566], ["O", 0.4749, 0.7781, 0.4963], ["O", 0.4968, 0.0429, 0.8039], ["O", 0.6287, 0.6211, 0.4286], ["Ga", 0.1367, 0.2546, 0.7129], ["Ga", 0.9164, 0.6902, 0.6868], ["Ga", 0.227, 0.5881, 0.3478], ["Si", 0.3607, 0.8217, 0.1006], ["O", 0.4813, 0.9718, 0.6048], ["O", 0.3097, 0.6959, 0.1261], ["O", 0.8842, 0.8416, 0.5996], ["O", 0.7197, 0.922, 0.735], ["O", 0.2435, 0.2923, 0.8192], ["O", 0.0115, 0.6704, 0.0916], ["Ga", 0.2821, 0.3469, 0.2604], ["Ga", 0.7377, 0.9815, 0.1219], ["O", 0.5249, 0.5596, 0.0996], ["O", 0.101, 0.9694, 0.821], ["Ga", 0.6999, 0.084, 0.6938], ["Si", 0.288, 0.3998, 0.7524], ["Si", 0.3009, 0.3871, 0.4964], ["Si", 0.9771, 0.5402, 0.0504], ["O", 0.8315, 0.8704, 0.1611], ["O", 0.8571, 0.1421, 0.6558], ["O", 0.9611, 0.9995, 0.4639], ["O", 0.3048, 0.4865, 0.0041]]}, "structure_after_r2scan": {"lattice_angstrom": [[11.746, -0.035, 0.271], [-0.035, 12.172, 0.014], [0.271, 0.014, 11.902]], "sites_fractional": [["O", 0.6932, 0.782, 0.5568], ["Ga", 0.196, 0.7584, 0.5071], ["Ga", 0.8363, 0.711, 0.0861], ["Ga", 0.0888, 0.4788, 0.3468], ["Si", 0.7114, 0.3288, 0.6263], ["O", 0.2302, 0.5129, 0.4344], ["O", 0.7862, 0.4112, 0.3139], ["O", 0.6213, 0.9095, 0.9834], ["Si", 0.6067, 0.6843, 0.521], ["O", 0.3541, 0.8096, 0.0015], ["O", 0.4431, 0.9281, 0.842], ["Si", 0.5096, 0.4859, 0.629], ["Ga", 0.0965, 0.7637, 0.0599], ["O", 0.002, 0.336, 0.7563], ["O", 0.4892, 0.1317, 0.0008], ["O", 0.3876, 0.2782, 0.1466], ["O", 0.1897, 0.8231, 0.1546], ["O", 0.7708, 0.6034, 0.189], ["O", 0.1744, 0.422, 0.2312], ["Ga", 0.6553, 0.7885, 0.8912], ["Si", 0.1589, 0.0143, 0.7158], ["Si", 0.9617, 0.6987, 0.4101], ["Ga", 0.7182, 0.7194, 0.2998], ["Ga", 0.8481, 0.1221, 0.5187], ["O", 0.7941, 0.055, 0.037], ["O", 0.4178, 0.485, 0.7365], ["Si", 0.8052, 0.5767, 0.8706], ["O", 0.2743, 0.7278, 0.3796], ["O", 0.5507, 0.3437, 0.9894], ["Ga", 0.1707, 0.7203, 0.7802], ["O", 0.0946, 0.9516, 0.6157], ["Si", 0.21, 0.5496, 0.9429], ["O", 0.9972, 0.8573, 0.0014], ["O", 0.2107, 0.5334, 0.8042], ["O", 0.7693, 0.6924, 0.9448], ["O", 0.1096, 0.4799, 0.0068], ["Si", 0.7538, 0.8669, 0.6364], ["O", 0.0115, 0.7701, 0.8006], ["Si", 0.0023, 0.8879, 0.8702], ["O", 0.3981, 0.492, 0.2487], ["Si", 0.4745, 0.2502, 0.0487], ["O", 0.5853, 0.5953, 0.6224], ["Si", 0.825, 0.0712, 0.9065], ["Si", 0.6323, 0.4537, 0.0088], ["O", 0.889, 0.186, 0.8757], ["O", 0.687, 0.2017, 0.5875], ["O", 0.047, 0.8116, 0.4571], ["O", 0.5195, 0.7247, 0.8688], ["Si", 0.429, 0.8627, 0.5103], ["Si", 0.8555, 0.3524, 0.415], ["O", 0.9292, 0.4529, 0.1483], ["O", 0.1674, 0.6787, 0.9422], ["O", 0.8474, 0.2204, 0.4062], ["O", 0.6978, 0.4929, 0.8918], ["O", 0.4032, 0.8914, 0.1981], ["Si", 0.5183, 0.8983, 0.2716], ["O", 0.2965, 0.0227, 0.7066], ["O", 0.3185, 0.3177, 0.4078], ["O", 0.7853, 0.391, 0.5299], ["O", 0.126, 0.6912, 0.6368], ["O", 0.5881, 0.3817, 0.6501], ["O", 0.5808, 0.7813, 0.2695], ["O", 0.6021, 0.9931, 0.2178], ["O", 0.9848, 0.3939, 0.4172], ["O", 0.2961, 0.8629, 0.5469], ["O", 0.8611, 0.7557, 0.3476], ["O", 0.1178, 0.1373, 0.725], ["Ga", 0.4169, 0.5573, 0.1057], ["Si", 0.4061, 0.7965, 0.8757], ["Si", 0.4259, 0.992, 0.7196], ["O", 0.7786, 0.3225, 0.7427], ["O", 0.4325, 0.4719, 0.5191], ["O", 0.8442, 0.611, 0.7469], ["O", 0.9279, 0.6385, 0.5268], ["O", 0.8981, 0.9695, 0.8486], ["O", 0.9072, 0.5241, 0.9393], ["Ga", 0.559, 0.029, 0.9093], ["Si", 0.7968, 0.4695, 0.1946], ["Si", 0.993, 0.9142, 0.536], ["Si", 0.8951, 0.2509, 0.7543], ["O", 0.3158, 0.7667, 0.7836], ["O", 0.7182, 0.4118, 0.1025], ["O", 0.4712, 0.9299, 0.3987], ["O", 0.2478, 0.3974, 0.621], ["O", 0.736, 0.9947, 0.5988], ["O", 0.7018, 0.0789, 0.8404], ["O", 0.0454, 0.6227, 0.3326], ["O", 0.4824, 0.7405, 0.509], ["O", 0.5122, 0.0923, 0.752], ["O", 0.6584, 0.6272, 0.4107], ["Ga", 0.1374, 0.2748, 0.7592], ["Ga", 0.954, 0.6893, 0.6651], ["Ga", 0.315, 0.6034, 0.3202], ["Si", 0.3252, 0.8054, 0.1363], ["O", 0.486, 0.9304, 0.6153], ["O", 0.3514, 0.6783, 0.1731], ["O", 0.8956, 0.8465, 0.6196], ["O", 0.7143, 0.8501, 0.7643], ["O", 0.2632, 0.3281, 0.82], ["O", 0.9847, 0.6531, 0.0885], ["Ga", 0.3092, 0.3605, 0.2592], ["Ga", 0.7073, 0.9507, 0.1118], ["O", 0.5607, 0.5551, 0.0561], ["O", 0.1244, 0.9454, 0.8306], ["Ga", 0.6609, 0.0946, 0.6898], ["Si", 0.2913, 0.4369, 0.7445], ["Si", 0.3082, 0.4191, 0.4932], ["Si", 0.9858, 0.5219, 0.046], ["O", 0.7787, 0.8265, 0.1551], ["O", 0.8983, 0.1602, 0.6564], ["O", 0.9365, 0.0079, 0.4675], ["O", 0.33, 0.5218, 0.9891]]}, "run_times": ["r²SCAN and HSE06 on the channel's crystal in our DFT code (8 atoms): 8 s on 16 vCPUs (Intel Xeon).", "melt, quench and vibrations of the glass with PET-MAD, 6 runs (112 atoms): 2,393 to 4,398 s each on 4 vCPUs (AMD EPYC).", "r²SCAN relaxation of the glass in our DFT code, 6 runs (112 atoms): 117 to 2,294 s each on 16 vCPUs (AMD EPYC, Intel Xeon).", "levels of the glass in our DFT code, once with HSE06 and twice with dielectric-dependent PBE0, 6 runs (112 atoms): 257 to 358 s each on 16 vCPUs (AMD EPYC).", "melt and quench of the insulator on the channel with PET-MAD, 10 runs (292 atoms): 528 to 5,545 s each on 16 vCPUs (AMD EPYC, Intel Xeon).", "r²SCAN relaxation of the stack in our DFT code, 10 runs (388 atoms): 215 to 471 s each on 16 vCPUs (Intel Xeon)."]}